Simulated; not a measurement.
{"property": "capture of carriers at a defect's level", "host": "α-Al₂O₃", "formula": "Al2O3", "space_group": "R-3c", "defect": "Y on a site of Al next to a vacancy of Al", "symbol": "Y_Al–v_Al", "level": "(-2/-3)", "series": ["Capture at the levels of Y_Al–v_Al in α-Al₂O₃", "Capture at the (-2/-3) level of Y_Al in α-Al₂O₃, alone and with a neighbouring defect", "Capture at the (-2/-3) level of v_Al in α-Al₂O₃, alone and with a neighbouring defect"], "method": "Every value is calculated by DFT, and not measured, in our plane-wave PAW DFT code. Each is under its method's name: the screened hybrid HSE06; DD-r²SCAN, which is r²SCAN with a share of 1/ε∞ = 0.322 of unscreened exact exchange; the middle-range hybrid HISS; or plain r²SCAN, whose gap is too narrow. The cell has 190 sites, on r²SCAN's lattice, with one mean-value k-point and smooth cutoffs centred on 510 eV (HSE06 and HISS) and 540 eV (DD-r²SCAN and r²SCAN). Each charge's start came from a search of many sites, shapes and spins in r²SCAN and HSE06, on an earlier build. HSE06 relaxed those starts. To find two states that a downhill path joins, one charge's structure is then given the other charge and relaxed. Each method relaxed both states at those spins, and followed each along the line through the minima, with closed shells kept unpolarised. Lower electronic states were searched for at both minima's structures, and not at the other points. The points take a looser SCF tolerance than the default, which moved a test's energy by under 0.2 meV. Where the carrier leaves its orbital on the defect, the difference of the two curves is extended as a straight line. Levels have Kumagai and Oba's correction (Phys. Rev. B 89, 195205), and count from that method's own band edges. The ions beyond the cell are added, as a second vibration that a point charge displaces, to the relaxation energies, Huang–Rhys factors, light, barriers and cross-sections. Cross-sections follow Alkauskas, Yan and Van de Walle (Phys. Rev. B 90, 075202), on each method's anharmonic curves. All take HSE06's electron–phonon coupling with the bands within 26 meV of the edge, uncorrected for the cell's charge, and a point charge's Sommerfeld factor at HSE06's harmonic mean mass. That analysis is by our own code. There is no spin–orbit coupling, dispersion term, vibrational entropy or narrowing of the gap by vibrations.", "lab_check": {"result": "This kind missed most of the marks that were set before it was compared with measurements. Only its levels passed. The figures are HSE06's, mostly for Si, Ge and GaN, and no gate oxide or silicon nitride was checked.", "levels": "Passed in HSE06 and DD-r²SCAN, and missed in the other two. 55 of 57 were found, and missed by 0.13 eV on average (10% of the gap), and by up to 0.67. DD-r²SCAN's missed by 0.13, HISS's by 0.18 and r²SCAN's by 0.28. Differences within a host missed by 0.14 eV, which is 90% of their mean size, though those over 0.2 eV had the right sign in 93% of pairs. The only three in oxides (Ga₂O₃ and ZnO) were all about 0.4 eV too shallow (34 to 71% of their depth). HSE06's gaps of GaN and AlN are 8% too narrow, and the other hybrids' 5 to 16% too wide. Oxides' gaps may be further off.", "relaxation_energies": "Missed. 20 were too large by 0.17 eV on average (53% of the measured mean), as an offset and not a factor, and the other hybrids' were larger still. In GaN about 0.07 eV of that comes from how the measured ones are defined. Changes within a host were good to 28%, and those over 0.1 eV had the right sign in 96% of pairs. Ten phonon energies were 37% too low, largely as they leave out the ions beyond the cell.", "light": "Missed. All 16 energies were too low, by 0.45 eV on average (17%; DD-r²SCAN's missed by 12% and HISS's by 11%) and by up to 1.3 in ZnO, though changes over 0.2 eV within a host all had the right sign. Ten widths in GaN were within 11% on average, but their order was unreliable.", "cross_sections": "Missed badly. 30 of 44 got a value. The 16 that release under three times their relaxation energy were off by a median factor of 10, and by up to 10⁵. The other 14 were off by a median factor of about 6,000, and by up to 10¹⁰ or more, nearly all too low, as were all 7 at attractive centres.", "barriers": "Missed. The cross-sections' own had a value for only 11, which missed by 0.02 eV on average, or as much as their size. Of the 16 classical barriers on the curves, 8 were under 0.1 eV, and the rest were 0.12 to 2.3 eV. So a high barrier or a small cross-section here doesn't show that the real capture is slow."}, "known_error": "A random sample, of 69 levels of 25 defects, was repeated in HSE06 in a cell about twice as large, at one k-point. In gaps over 2 eV the levels moved by 0.3% of the gap on average, the relaxation energies by 1.5% of their mean and the barriers by 5% of theirs. In narrower gaps those were 1.3%, 7% and 27%, the last mostly in a few cases. Cross-sections typically moved under twofold, but at worst by over 10⁵ (in Ge). By the later, fuller set of those repeats, about one in nine distances between the minima, and one in seven Huang–Rhys factors, moved by 10% or more. Searching 26 crossings in all coordinates changed their barriers by about 20% of their mean, and lowered 5 by over 0.1 eV. In a small cell, VASP's HSE06 repeated 172 sums of the two relaxation energies to 0.3% of their mean in the wider gaps, and to 0.5% in the narrower. In one more it ended in another electronic state, and was 55% higher. A barrier that rests on an extended curve is rough. Searching 61 defects again, with three times the random moves, found a lower state at 7 of their 183 stable charges (4%).", "definitions": "Q is the mass-weighted distance along the straight line from the higher charge's minimum (x = 0) to the lower's (x = 1). A charge's relaxation energy is its energy at the other's structure above its own minimum. Its phonon energy is from the cell's curvature along Q about that minimum, and its Huang–Rhys factor counts the phonons in its relaxation. A barrier on the curves is the least classical energy at which the two states meet, with the carrier at its band's edge. Tunnelling or a crossing off the line can make a real activation energy far lower, and a repulsive centre's field adds to it. Marcus's is (released − λ)²/4λ, for the mean relaxation energy λ, where the two are within twofold. A capture is inverted if it releases more than the final charge's relaxation energy. Light's energies are vertical ones, between the level and that band's edge. They're given where they lie in the gap and both charges keep the carrier on the defect, and don't show that it glows. A width is at half height, for a Gaussian. It takes one vibration along the line for all those in the cell, and so is narrower than they would give wherever soft and stiff ones both take part. A cross-section is for direct capture by many phonons alone, into one final structure, and is the coefficient over √(3kT/m), with the density-of-states mass. It leaves out capture through excited or hydrogen-like states, other vibrations, Auger capture and light, so a real one can be far larger. The carrier is taken to be in its band, though many oxides trap holes by themselves. A host's atom between the sites, with an empty site beside it, has sometimes just swung aside by about 1 Å, with its bonds whole. A small v is a vacancy.", "notes_with_values_in_HSE06_unless_they_name_another_method": ["Some of these results are doubtful; see the notes after them."], "band_gap_eV": {"HSE06": 8.11, "DD-r²SCAN": 10.15, "HISS": 9.45, "r²SCAN": 7.15}, "level_above_valence_band_eV": {"HSE06": 1.94, "DD-r²SCAN": 2.99, "HISS": 2.44, "r²SCAN": 1.36}, "distance_between_the_minima_u½Å": {"HSE06": 1.7, "DD-r²SCAN": 1.76, "HISS": 1.76, "r²SCAN": 1.37}, "longest_move_of_an_atom_Å": {"HSE06": 0.17, "DD-r²SCAN": 0.2, "HISS": 0.2, "r²SCAN": 0.15}, "part_of_each_relaxation_energy_from_ions_beyond_the_cell_eV": 0.39, "states": [{"charge": -2, "net_spin_μB": 1, "structure_in_HSE06": "One Al lies between the sites, with 6 O at 1.85 to 1.98 Å. One Y lies 0.36 Å from a 6-fold site of Al, with 7 O at 2.00 to 2.89 Å. A 6-fold site of Al is empty, 1.83 Å from the Al and 5.11 Å from the Y. A 6-fold site of Al is empty, 2.02 Å from the Al and 2.51 Å from the Y. The two empty sites are 3.85 Å apart. Those two atoms are 3.61 Å apart.", "relaxation_energy_eV": {"HSE06": 1.08, "DD-r²SCAN": 1.54, "HISS": 1.52, "r²SCAN": 0.62}, "phonon_energy_meV": {"HSE06": 53, "DD-r²SCAN": 58, "HISS": 58, "r²SCAN": 44}, "Huang_Rhys_factor": {"HSE06": 16.0, "DD-r²SCAN": 23.0, "HISS": 23.0, "r²SCAN": 8.9}}, {"charge": -3, "net_spin_μB": 0, "structure_in_HSE06": "One Al lies between the sites, with 6 O at 1.85 to 1.96 Å. One Y lies 0.35 Å from a 6-fold site of Al, with 7 O at 1.98 to 2.85 Å. A 6-fold site of Al is empty, 1.82 Å from the Al and 5.10 Å from the Y. A 6-fold site of Al is empty, 2.03 Å from the Al and 2.51 Å from the Y. The two empty sites are 3.85 Å apart. Those two atoms are 3.61 Å apart.", "relaxation_energy_eV": {"HSE06": 1.58, "DD-r²SCAN": 1.77, "HISS": 1.77, "r²SCAN": 1.16}, "phonon_energy_meV": {"HSE06": 59, "DD-r²SCAN": 63, "HISS": 63, "r²SCAN": 58}, "Huang_Rhys_factor": {"HSE06": 24.0, "DD-r²SCAN": 25.0, "HISS": 25.0, "r²SCAN": 17.0}}], "electron_capture": {"reaction": "Y_Al–v_Al(-2) + e⁻ → Y_Al–v_Al(-3)", "centre": "repulsive", "energy_released_eV": {"HSE06": 6.18, "DD-r²SCAN": 7.16, "HISS": 7.0, "r²SCAN": 5.79}, "barrier_on_the_curves_eV": {"HSE06": "over 2.5", "DD-r²SCAN": "over 2.5", "HISS": "over 2.5", "r²SCAN": "over 2.5"}, "Marcus's_barrier_eV": {"HSE06": "over 2.5", "DD-r²SCAN": "over 2.5", "HISS": "over 2.5", "r²SCAN": "over 2.5"}, "emitted_light_eV": {"HSE06": 4.59, "DD-r²SCAN": 5.39, "HISS": 5.23, "r²SCAN": 4.63}, "its_width_at_0_K_eV": {"HSE06": 0.81, "DD-r²SCAN": 0.83, "HISS": 0.83, "r²SCAN": 0.75}, "absorbed_light_that_frees_the_carrier_eV": {"HSE06": 7.25, "DD-r²SCAN": 8.7, "HISS": 8.52, "r²SCAN": 6.41}, "doubts_on_the_cross_section": "In HSE06 the capture releases over three times its relaxation energy, where one vibration gives far too little, and other routes usually take over.", "direct_multiphonon_cross_section_at_300_K_cm²": {"HSE06": "under 1e-24", "DD-r²SCAN": "under 1e-24", "HISS": "under 1e-24", "r²SCAN": "under 1e-24"}, "in_HSE06": {"coupling_eV_per_u½Å": 0.015, "coupling_taken_at": "Y_Al–v_Al(-2)", "Sommerfeld_factor_at_300_K": 0.00023}}, "hole_capture": {"reaction": "Y_Al–v_Al(-3) + h⁺ → Y_Al–v_Al(-2)", "centre": "attractive", "energy_released_eV": {"HSE06": 1.94, "DD-r²SCAN": 2.99, "HISS": 2.44, "r²SCAN": 1.36}, "barrier_rests_on_an_extended_curve_in": "HSE06, DD-r²SCAN, HISS and r²SCAN", "Marcus's_barrier_eV": {"HSE06": 0.07, "DD-r²SCAN": 0.27, "HISS": 0.1, "r²SCAN": 0.06}, "emitted_light_eV": {"HSE06": 0.86, "DD-r²SCAN": 1.45, "HISS": 0.93, "r²SCAN": 0.74}, "its_width_at_0_K_eV": {"r²SCAN": 0.51}, "absorbed_light_that_frees_the_carrier_eV": {"HSE06": 3.52, "DD-r²SCAN": 4.76, "HISS": 4.22, "r²SCAN": 2.52}, "doubts_on_the_cross_section": "A value over 2.0e-14 cm² passes what s-wave scattering allows at 300 K, so it only shows that the capture is very fast.", "direct_multiphonon_cross_section_at_300_K_cm²": {"HSE06": 4.4e-14, "DD-r²SCAN": 1.8e-15, "HISS": 5.8e-14, "r²SCAN": 9e-15}, "its_range_among_the_hybrids_in_decades": 1.5, "in_HSE06": {"coupling_eV_per_u½Å": 0.042, "coupling_taken_at": "Y_Al–v_Al(-2)", "Sommerfeld_factor_at_300_K": 46.0, "coefficient_at_300_K_cm³_per_s": 3.5e-07, "cross_section_cm²": {"150 K": 7.2e-14, "450 K": 4e-14}, "its_activation_energy_near_300_K_eV": -0.01}}, "agreement_between_methods": {"the_level_lies": {"in the gap's lower half": "HSE06, DD-r²SCAN, HISS and r²SCAN"}, "the_lower_barrier_on_the_curves_is": {"the hole's": "HSE06, DD-r²SCAN, HISS and r²SCAN"}, "the_electron's_capture_is": {"inverted": "HSE06, DD-r²SCAN, HISS and r²SCAN"}, "the_hole's_capture_is": {"inverted": "HSE06, DD-r²SCAN, HISS and r²SCAN"}, "range_of_λ_among_the_hybrids_as_percent_of_its_mean": 21}, "atoms_in_HSE06": {"orbital_that_takes_the_carrier": "By Löwdin's projections at x = 0.5 and one k-point, which can make like atoms differ, it has 56% on O13 (mostly p), 14% on O16 (mostly p) and 10% on O7 (mostly p), and 4% on the half of the atoms that is furthest from the defect.", "bonds_and_near_distances_that_change_most_Å_from_-2_to_-3": ["O13–O16 2.38 → 2.62", "Al3–O15 1.968 → 2.128", "O13–Al2 2.003 → 1.851", "O4–O13 3.089 → 2.956", "O13–O1 4.249 → 4.123", "O13–Al3 1.870 → 1.757", "Al2–O14 1.893 → 2.005", "Al5–O16 2.043 → 1.952", "Al4–O13 1.827 → 1.742", "O13–O8 2.792 → 2.707"], "shortest_distances_between_a_vacancy's_neighbours_Å": ["O–O 2.38 → 2.44 (2.53 in the perfect crystal)", "O–O 2.61 → 2.67 (2.53 in the perfect crystal)", "O–O 2.67 → 2.67 (2.53 in the perfect crystal)", "O–O 2.68 → 2.68 (2.53 in the perfect crystal)", "O–O 2.68 → 2.68 (2.53 in the perfect crystal)", "O–O 2.79 → 2.71 (2.53 in the perfect crystal)"], "columns": "atom | place at x = 0, in Å from the defect's middle | move to x = 1, in Å | moments at x = 0 and 1, in μB | Bader charges likewise", "nearest_atoms": ["Y1 | 0.00 1.82 -1.95 | -0.02 0.01 0.01 | 0.00 0.00 | 2.23 2.22", "Al1 | -0.01 -0.61 0.72 | 0.00 0.00 0.00 | 0.00 0.00 | 2.58 2.58", "O1 | -0.75 0.81 -0.20 | 0.00 0.00 0.01 | 0.00 0.00 | -1.67 -1.67", "O2 | 0.73 -2.10 1.60 | 0.00 0.00 0.00 | 0.00 0.00 | -1.73 -1.73", "O3 | 0.95 0.77 1.62 | 0.00 0.01 0.01 | 0.00 0.00 | -1.72 -1.72", "O4 | -0.91 -1.97 -0.35 | -0.01 0.00 0.02 | 0.01 0.00 | -1.72 -1.72", "O5 | -1.68 -0.53 1.65 | 0.00 0.00 0.01 | 0.00 0.00 | -1.72 -1.72", "O6 | 1.66 -0.73 -0.34 | -0.01 0.01 0.01 | 0.00 0.00 | -1.72 -1.73", "O7 | 1.01 0.32 -2.80 | 0.03 0.08 0.00 | 0.05 0.00 | -1.57 -1.60", "O8 | -1.46 -0.54 -2.75 | -0.03 0.04 0.03 | 0.01 0.00 | -1.69 -1.70", "O9 | -1.92 2.28 -2.68 | -0.01 0.01 0.00 | 0.00 0.00 | -1.66 -1.67", "O10 | 1.55 -0.61 3.98 | 0.00 0.00 0.00 | 0.00 0.00 | -1.71 -1.71", "O11 | -0.78 -1.94 3.98 | 0.00 0.00 0.00 | 0.00 0.00 | -1.71 -1.71", "O12 | -0.76 0.74 3.99 | 0.00 0.00 0.00 | 0.00 0.00 | -1.71 -1.71", "O13 | 0.88 -2.06 -2.86 | -0.13 0.03 0.10 | 0.67 0.00 | -1.11 -1.71", "Al2 | 0.02 -0.63 -3.97 | 0.03 -0.06 0.13 | 0.01 0.00 | 2.59 2.59", "Al3 | 2.36 -1.92 -1.73 | -0.14 0.02 -0.07 | 0.01 0.00 | 2.59 2.59", "O14 | -0.91 0.81 -4.78 | 0.00 -0.01 0.01 | 0.00 0.00 | -1.73 -1.72", "Al4 | -0.07 -3.47 -3.53 | 0.06 0.07 0.02 | 0.01 0.00 | 2.58 2.58", "O15 | 3.86 -1.98 -0.45 | 0.00 0.00 0.01 | 0.00 0.00 | -1.73 -1.73", "O16 | 1.46 -3.35 -4.78 | 0.01 -0.06 -0.09 | 0.16 0.00 | -1.60 -1.73", "Al5 | -0.03 -3.31 -6.18 | 0.02 -0.01 0.03 | 0.00 0.00 | 2.58 2.58"]}, "curves_in_HSE06": {"columns": "x | Q in u½Å | the cell's energy in eV above its own minimum, of Y_Al–v_Al(-2) | of Y_Al–v_Al(-3). Brackets mark a point that the curve leaves out, as one charge's electrons are changing their state there or before it, and a dash one that wasn't obtained.", "points": ["-1.54 | -2.62 | 2.612 | 7.610", "-1.14 | -1.95 | 1.409 | 5.415", "-0.76 | -1.30 | 0.609 | 3.656", "-0.39 | -0.66 | 0.153 | 2.272", "0.00 | 0.00 | 0.000 | 1.189", "0.25 | 0.43 | 0.060 | 0.672", "0.50 | 0.85 | 0.228 | 0.300", "0.75 | 1.28 | 0.469 | 0.075", "1.00 | 1.70 | (0.681) | 0.000", "1.34 | 2.28 | (0.899) | 0.143", "1.70 | 2.89 | – | 0.604", "2.06 | 3.50 | – | 1.405", "2.43 | 4.13 | – | 2.606"]}, "host_crystal": {"primitive_cell_Å": ["-4.7596 0.0000 0.0000", "2.3798 -4.1219 0.0000", "-2.3798 1.3740 4.3321"], "supercell_matrix": [[-2, -3, -1], [0, 2, -1], [3, 0, -1]], "nearest_image_Å": 12.7, "means_over_directions_in_r²SCAN": {"optical_permittivity": 3.1, "static_permittivity": 10.1, "mean_longitudinal_optical_phonon_meV": 108}, "masses_of_one_band_and_valley_in_HSE06": {"electron": {"density_of_states": 0.38, "harmonic_mean": 0.38}, "hole": {"density_of_states": 2.1, "harmonic_mean": 0.9}}}, "notes_on_the_results": {"notes_with_values_in_HSE06_unless_they_name_another_method": ["Y_Al–v_Al(-2) is never the lowest charge (a negative U), by at least 0.02 eV: -1 and -3 are equal at 1.96 eV from the valence band's edge.", "In HSE06, DD-r²SCAN and HISS the carrier changes its orbital on the defect between the minima. The curves keep to one orbital, so barriers beyond that change are less sure."]}, "run_times": ["HSE06 relaxation and search for lower electronic states in our DFT code, 3 runs (189 atoms): 17 to 24 s each on one H100.", "HSE06 in our DFT code: both charges' relaxations, the points of both curves, and the searches for lower electronic states (189 atoms): 158 s on one H100.", "HSE06 relaxation of the perfect supercell, and band edges in the primitive cell, in our DFT code (190 atoms): 22 s on one H200.", "HSE06 electron–phonon couplings with the band edges in our DFT code (189 atoms): 107 s on one H100.", "DD-r²SCAN in our DFT code: both charges' relaxations, the points of both curves, and the searches for lower electronic states (189 atoms): 270 s on one H100.", "DD-r²SCAN relaxation of the perfect supercell, and band edges in the primitive cell, in our DFT code (190 atoms): 14 s on one H200.", "HISS in our DFT code: both charges' relaxations, the points of both curves, and the searches for lower electronic states (189 atoms): 222 s on one H100.", "HISS relaxation of the perfect supercell, and band edges in the primitive cell, in our DFT code (190 atoms): 28 s on one H200.", "r²SCAN in our DFT code: both charges' relaxations, the points of both curves, and the searches for lower electronic states (189 atoms): 831 s on 32 vCPUs (Intel Xeon Platinum 8488C).", "r²SCAN relaxation of the perfect supercell, and band edges in the primitive cell, in our DFT code (190 atoms): 12 s on 32 vCPUs (AMD EPYC)."]}